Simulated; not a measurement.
{"formula": "TiS2", "space_group": "R-3m", "property": "self-trapping of a carrier as a small polaron", "of": {"carrier": "electron"}, "method": {"name": "r²SCAN+rVV10 supercell at one k-point, searched from several distortions in PBEsol, with the carrier's self-interaction avoided by taking its energy from an orbital of the distorted, neutral cell and its forces from a run with a twentieth of it", "program": "VASP 6.6.1, with our DFT code for the permittivities", "known_error": "In 34 cases in oxides and halides, of which only three were free holes, it agreed with measurement on whether a carrier traps itself."}, "notes": ["A starting distortion around a single atom was calculated for Ti, and for no other element."], "caution": "The crystal's structure or ground state is in some doubt; see the notes after the results.", "values": {"trapping_energy_eV": 0.0}, "structure": {"cell": {"a": 3.41, "c": 18.91}, "sites": [["Ti", "3a", 0, 0, 0], ["S", "6c", 0, 0, 0.4076]], "relaxed_in": "r²SCAN+rVV10", "starting_structure": "a calculated one from the Materials Project"}, "ground_state": {"method": "r²SCAN+rVV10", "program": "our DFT code", "energy_above_hull_meV_per_atom": 27, "magnetic_order": "none"}, "notes_on_the_results": {"notes": ["The supercell has 48 atoms, and its images lie 10.1 Å apart. In that cell, at one mean-value k-point, away from Γ, VASP relaxed two starting distortions with PBEsol, in which none bound the electron, and then the likeliest of them with r²SCAN+rVV10. In r²SCAN+rVV10, at that k-point, the undistorted cell's lowest empty orbital is 90% on Ti and 10% on S, counting only what lies within spheres about the atoms, which would miss much of it if it is s-like.", "No self-trapped electron was found. From the likeliest starting structure it spread too far to count as localised in both functionals, even when the forces that it exerts on the atoms were artificially increased. So the trapping energy is given as 0. A large polaron, wider than the cell, isn't ruled out.", "The remaining notes are on the crystal's structure and ground state.", "The crystal's relaxation moved far from the starting structure.", "The crystal lies 27 meV per atom above another structure of this formula, one from the Materials Project in space group P-3m1.", "In r²SCAN+rVV10, a gap as narrow as this crystal's is often half the real one, or less."]}, "run_times": {"this_property": ["Our DFT code, r²SCAN single point, 2 runs (3 atoms): 5 s (196 k-points) and 6 s (722 k-points) on 4 vCPUs (AMD EPYC).", "Our DFT code, r²SCAN single point with band energies, 2 runs (3 atoms, 432 k-points): 5 s (bands at 8 k-points) and 7 s (bands at 214 k-points) on 4 vCPUs (AMD EPYC).", "Our DFT code, r²SCAN DFPT Γ-point phonons, permittivity and Born charges with their ground state (3 atoms, 722 k-points, 3,136-point k-mesh for the density and further k-points of its own for the field's response): 26 s on 16 vCPUs (AMD EPYC)."]}}